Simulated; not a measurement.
{"formula": "ZrI3", "space_group": "Pmmn", "property": "relaxed structure and ground state", "method": {"name": "r²SCAN+rVV10", "program": "dft", "spin_orbit_shift_from": {"band gap": "r²SCAN+rVV10+SOC", "formation energy": "r²SCAN+rVV10+SOC"}, "in_general": "The crystal is relaxed with density functional theory in a plane-wave PAW code, using r²SCAN+rVV10, with spin. That is r²SCAN, a meta-GGA functional, with the nonlocal rVV10 term for dispersion forces. DFT starts from a learned potential's guess (PET-MAD or PET-OMat) where that lies near the starting structure, and from the starting structure too where the guess goes far. A few collinear magnetic orders are tried wherever a moment survives, and the relaxation keeps the starting symmetry unless such an order lowers it. All this is at 0 K, for perfectly ordered crystals, without zero-point energy, spin–orbit coupling or a Hubbard U.", "caveats": ["An early structure has it in P6₃/mcm. This is the later one, in Pmmn, with Zr in pairs."]}, "values": {"volume_Å3_per_atom": 38.38, "density_g_per_cm3": 5.1, "formation_energy_eV_per_atom": -1.113, "cohesive_energy_eV_per_atom": 3.7, "band_gap_eV": 0.26, "least_direct_gap_eV": 0.42, "formation_energy_with_spin_orbit_eV_per_atom": -1.095, "band_gap_with_spin_orbit_eV": 0.25, "magnetic_order": "none"}, "structure": {"origin_choice": 2, "cell": {"a": 6.627, "b": 12.664, "c": 7.317}, "sites": [["Zr", "4f", 0.0171, 0.25, 0.2468], ["I", "2a", 0.25, 0.25, 0.9146], ["I", "2b", 0.25, 0.75, 0.4305], ["I", "4e", 0.25, 0.0838, 0.4135], ["I", "4e", 0.25, 0.5886, 0.9139]], "relaxed_in": "r²SCAN+rVV10", "starting_structure": "a calculated one from the Materials Project", "before_relaxation": {"space_group": "Pmmn", "origin_choice": 2, "cell": {"a": 6.68, "b": 13.194, "c": 7.6}, "sites": [["Zr", "4f", 0.0178, 0.25, 0.2469], ["I", "2a", 0.25, 0.25, 0.9266], ["I", "2b", 0.25, 0.75, 0.4424], ["I", "4e", 0.25, 0.0904, 0.4076], ["I", "4e", 0.25, 0.595, 0.9081]]}}, "notes_on_the_results": {"notes": ["Relaxed ZrI₃: space group Pmmn, 16 atoms in the primitive cell, 38.38 Å³ per atom, 5.10 g/cm³", "Neighbours: Zr has 6 I (3 at 2.88 and 3 at 2.95 Å) and 2 Zr at 3.09 and 3.54 Å [ZrI₆ octahedron, angles 88 to 94°]. I1 has 2 Zr at 2.88 Å (65° apart). I2 has 2 Zr at 2.95 Å (74° apart). I3 has 2 Zr at 2.88 Å (65° apart). I4 has 2 Zr at 2.95 Å (74° apart).", "The strongest bonds, judged by their lengths, form chains, and the shortest contact between those is I–I at 4.13 Å.", "Formation energy: −1.113 eV per atom, from ω-Zr (space group P6/mmm, lower in r²SCAN+rVV10 than its usual form) and solid I₂ (space group Cmce).", "Magnetism: no moments. No lower state came from starting with parallel or opposed spins.", "Band gap (r²SCAN+rVV10): 0.26 eV, indirect, from the zone-boundary point k = (0.5, 0.5, 0.5) to the zone-boundary point k = (0, 0.5, 0.5). The least direct gap is 0.42 eV, at the zone-boundary point k = (0.5, 0.5, 0.5). Here k is in the reciprocal axes of the conventional cell.", "Band gap in r²SCAN+rVV10, with spin–orbit coupling: 0.25 eV, against 0.26 eV without it. With it the least direct gap is 0.41 eV. That change is small, as is the mean one in the direct gaps, so these bands are taken not to be inverted by it.", "In r²SCAN+rVV10 the coupling raises the formation energy by 0.018 eV per atom, to −1.095."]}, "run_times": {"this_calculation": ["The learned potential PET-MAD, first guess at the structure, which DFT may not use (16 atoms): 13 s on 4 vCPUs (AMD EPYC).", "r²SCAN+rVV10 single point, 5 runs (16 atoms): from 10 s (24 k-points, light settings) to 42 s (18 k-points, spin-polarised) on 4 vCPUs (AMD EPYC), summing to 1.9 min.", "r²SCAN+rVV10 single point (16 atoms, 64 k-points): 9 s on 16 vCPUs (AMD EPYC).", "r²SCAN+rVV10 relaxation, 2 runs (16 atoms): 15 s (36 k-points, 6 steps) and 24 s (64 k-points, 3 steps) on 16 vCPUs.", "r²SCAN+rVV10 single point with band energies, 3 runs (16 atoms, 48 k-points): from 12 s (bands at 10 k-points) to 19 s (bands at 30 k-points) on 16 vCPUs, summing to 49 s.", "r²SCAN+rVV10+SOC single point with band energies, 2 runs (16 atoms, 24 k-points): 29 s (bands at 12 k-points) and 35 s (with a search for the band edges over many further k-points) on 16 vCPUs.", "Together these used 51 vCPU-minutes."]}}